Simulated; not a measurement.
{"formula": "C23H16O", "space_group": "P-1", "property": "band gap", "method": {"name": "HSE06, without phonons or spin–orbit coupling, but for the values that name the coupling", "program": "dft", "known_error": ""}, "notes": ["Coordinates of k are in the reciprocal axes of the conventional cell."], "structure": {"cell": {"a": 9.156, "b": 8.834, "c": 10.51, "alpha": 97.33, "beta": 116.58, "gamma": 88.07}, "sites": [["C", "2i", 0.0292, 0.1374, 0.1431], ["C", "2i", 0.0679, 0.8773, 0.6421], ["C", "2i", 0.0982, 0.1538, 0.3973], ["C", "2i", 0.0753, 0.6282, 0.3694], ["C", "2i", 0.1311, 0.8948, 0.8917], ["C", "2i", 0.1485, 0.1645, 0.2881], ["C", "2i", 0.1123, 0.745, 0.3106], ["C", "2i", 0.1809, 0.9013, 0.7836], ["C", "2i", 0.2173, 0.1708, 0.5421], ["C", "2i", 0.1987, 0.5653, 0.4829], ["C", "2i", 0.2196, 0.5431, 0.0435], ["C", "2i", 0.2551, 0.4333, 0.1359], ["C", "2i", 0.2607, 0.52, 0.9303], ["C", "2i", 0.2729, 0.7973, 0.3644], ["C", "2i", 0.3163, 0.1962, 0.3285], ["C", "2i", 0.331, 0.299, 0.1145], ["C", "2i", 0.3364, 0.3864, 0.9085], ["C", "2i", 0.3774, 0.201, 0.5779], ["C", "2i", 0.3711, 0.2759, 0.9996], ["C", "2i", 0.3718, 0.1813, 0.2125], ["C", "2i", 0.3591, 0.618, 0.5372], ["C", "2i", 0.4295, 0.2177, 0.4721], ["C", "2i", 0.3986, 0.7348, 0.4787], ["H", "2i", 0.0494, 0.4138, 0.6731], ["H", "2i", 0.0158, 0.7957, 0.223], ["H", "2i", 0.0644, 0.1421, 0.058], ["H", "2i", 0.1048, 0.8828, 0.5581], ["H", "2i", 0.1795, 0.1594, 0.6247], ["H", "2i", 0.16, 0.6465, 0.0599], ["H", "2i", 0.1707, 0.4724, 0.5271], ["H", "2i", 0.2209, 0.9145, 0.0034], ["H", "2i", 0.2344, 0.6068, 0.8593], ["H", "2i", 0.2241, 0.4517, 0.2249], ["H", "2i", 0.308, 0.9248, 0.8116], ["H", "2i", 0.3023, 0.8881, 0.3186], ["H", "2i", 0.3697, 0.3705, 0.821], ["H", "2i", 0.4303, 0.1715, 0.9843], ["H", "2i", 0.4679, 0.2139, 0.6893], ["H", "2i", 0.4553, 0.564, 0.622], ["O", "2i", 0.4459, 0.067, 0.1995]], "relaxed_in": "r²SCAN+rVV10", "starting_structure": "a measured one from the Crystallography Open Database"}, "values": {"band_gap_eV": 3.25, "gap_type": "indirect, but nearly direct", "valence_top_at": "zone-boundary point k = (0.5, 0.5, −0.5)", "conduction_bottom_at": "zone-boundary point k = (0.5, −0.5, 0)", "least_direct_gap_eV": 3.27, "least_direct_gap_at": "zone-boundary point k = (0.5, 0, −0.5)", "band_gap_with_spin_orbit_eV": 3.25}, "ground_state": {"method": "r²SCAN+rVV10", "program": "dft", "energy_above_hull_meV_per_atom": 176, "band_gap_eV": 2.52, "magnetic_order": "none"}, "notes_on_the_results": {"notes": ["Spin–orbit coupling doesn't change the gap in r²SCAN on this structure, and so is taken not to change HSE06's.", "The remaining notes are on the crystal's structure and ground state.", "Its volume ends 8% smaller and its cell's b ends 7% shorter than in the measured structure from which it began. The calculation leaves out thermal and zero-point expansion."]}, "run_times": {"this_property": ["HSE06 single point with band energies (80 atoms, 12 k-points, bands at 8 k-points): 45 s on 32 vCPUs (AMD EPYC).", "r²SCAN single point, 2 runs (80 atoms): 16 s (18 k-points) and 22 s (60 k-points) on 16 vCPUs.", "r²SCAN single point with band energies, 2 runs (80 atoms, 18 k-points): 38 s (bands at 77 k-points) and 39 s (bands at 61 k-points) on 16 vCPUs (AMD EPYC).", "r²SCAN+SOC single point with band energies (80 atoms, 18 k-points, with a search for the band edges over many further k-points): 29 s on 16 vCPUs (AMD EPYC).", "Together these used 62 vCPU-minutes.", "Of these, the runs added for a study of the band edges with spin–orbit coupling (methods run: r²SCAN, r²SCAN+SOC) used 38 vCPU-minutes.", "A calculation may also rest on runs that weren't added for it."]}}